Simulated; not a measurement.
{"series": "Selective deposition: NMe₃ [trimethylamine] on each surface", "what_changes": "the surface", "about": "These values are gathered from the members' own records, and the series may have further members that aren't given here. A pair of members is compared in the methods that have both. The methods disagree on it if two put it in opposite orders, each by more than any stated margin, and it's otherwise too close to tell if one is within that margin. Signs are counted likewise. A percentage is null where the mean size is within the margin. Agreement between methods doesn't show that they're right.", "quantities": [{"quantity": "the whole molecule's adsorption energy, in eV", "methods_and_checks": ["Plane-wave PAW DFT on slabs in the DFT code. Learned potentials proposed the structures, r²SCAN+rVV10 converged them, and any other method is a single point on those. Energies have no zero-point terms. The fastest of the searched reactions is taken for each member, by transition-state theory at 250 °C and 10 Pa, so its sort can change along the series. No rate can exceed the gas's collisions with a site. A star marks what is bound to the surface, and an amorphous face is one small patch, whose sites may not be typical. A product can fall back until its by-product leaves, or until a further step uses it up, which is assumed to take a second. An H atom that splits off an arriving molecule on a metal is assumed not to return. This method's transition states missed our check against measurements: r²SCAN+rVV10 put 18 of 19, mostly of small molecules on silicon and metals, lower against the gas than experiments do, and was off by 0.38 eV on average (76% of their mean size, or 3.7 decades in a rate at 250 °C), and rev-vdW-DF2 by 0.30 eV (59%). A second check judged r²SCAN+rVV10's mean errors by pass marks that we fixed beforehand. Its measurements are mostly of small molecules, and its desorptions mostly of weakly bound ones, near 200 K. The 55 free-energy barriers to desorption from metals were 22% off, mostly too high, which passes, but is no better than guessing one value for all (rev-vdW-DF2 was 30% off, mostly too low, and misses). Without Au and Ag r²SCAN+rVV10's error is 32%, which would miss. The 31 on bare oxides and graphite were 18% off, which passes (rev-vdW-DF2 was 29% off, and misses). The 20 prefactors of desorption were 1.5 decades off, mostly too high, which only just passes, but is no better than guessing one value for all. The 16 free-energy barriers to a first reaction on metals were 26% off, mostly too low, which misses (rev-vdW-DF2 was 26% off, mostly too low, and misses). The 14 free-energy barriers to a layer's decomposition on metals were 51% off, mostly too high, which misses, and is no better than guessing one value for all (rev-vdW-DF2 was 50% off, and misses). The worst was four times too high, in a perfect layer that left its fragments no free site, and 3 more layers gave no value. The 10 chances that a precursor reacts at a collision were 4.2 decades off, too high in 8, which misses, and is no better than guessing one value for all (rev-vdW-DF2 was 4.0 decades off, too high in 8, and misses). About half of those references are our estimates from the dose that saturates a face, whereas the calculation is for its best site. The 12 chances that H₂ or CH₄ reacts at a collision with a metal were 1.6 decades off, too high in 12, which passes (rev-vdW-DF2 was 1.0 decades off, too high in 10, and passes). The 43 full layers' densities were 27% off, which misses. On metals the outcome was right for 42 of 43 molecules that react on heating, and 18 of 27 that leave whole, which misses. Another 5 of its slowest cases hadn't ended. No rate was checked for a precursor of Mo, Ru or Hf, on a native oxide, or for any precursor on a layer. These are calculated steps on ideal slabs, and no forecast of whether or where a film grows, even where the methods agree. A rule that we built on such steps called 22 of 50 published cases of selective deposition rightly (44%), where always saying “no selectivity” gets 25."], "members": [{"member": "amorphous Al₂O₃ with 7.2 OH per nm²", "r²SCAN+rVV10": -1.41, "rev-vdW-DF2": -1.3, "optB88-vdW": -1.47, "HSE06-D3(BJ)": -1.35, "ωB97M-V": -1.5}, {"member": "amorphous HfO₂ with 6.7 OH per nm²", "r²SCAN+rVV10": -1.22, "rev-vdW-DF2": -0.99, "optB88-vdW": -1.19, "HSE06-D3(BJ)": -1.22, "ωB97M-V": -1.31}, {"member": "amorphous SiO₂ with 4.1 OH per nm²", "r²SCAN+rVV10": -1.02, "rev-vdW-DF2": -1.01, "optB88-vdW": -1.14, "HSE06-D3(BJ)": -1.04, "ωB97M-V": -0.93}, {"member": "amorphous Si₃N₄ with 4.3 NH₂ and 4.3 NH per nm²", "r²SCAN+rVV10": -0.56, "rev-vdW-DF2": -0.52, "optB88-vdW": -0.65, "HSE06-D3(BJ)": -0.62, "ωB97M-V": -0.6}, {"member": "bare Cu(111)", "r²SCAN+rVV10": -1.04, "rev-vdW-DF2": -0.8, "optB88-vdW": -0.89}, {"member": "bare Mo(110)", "r²SCAN+rVV10": -1.35, "rev-vdW-DF2": -1.18, "optB88-vdW": -1.23}, {"member": "bare Ru(0001)", "r²SCAN+rVV10": -1.54, "rev-vdW-DF2": -1.28, "optB88-vdW": -1.32}, {"member": "bare TiN(100)", "r²SCAN+rVV10": -1.12, "rev-vdW-DF2": -0.97, "optB88-vdW": -1.09}, {"member": "bare W(110)", "r²SCAN+rVV10": -1.43, "rev-vdW-DF2": -1.23, "optB88-vdW": -1.27}, {"member": "methylated amorphous SiO₂ (a model of SiOCH), with 2.8 Si–CH₃ and 1.4 OH per nm²", "r²SCAN+rVV10": -0.8, "rev-vdW-DF2": -0.78, "optB88-vdW": -0.92, "HSE06-D3(BJ)": -0.83, "ωB97M-V": -0.76}], "agreement": {"margin": 0.03, "all methods": {"on_each_member's_sign": {"agree": 10, "disagree": 0}, "on_each_pair's_order": {"agree": 38, "disagree": 2, "too_close_to_tell": 5}}, "rev-vdW-DF2 against r²SCAN+rVV10": {"on_each_member's_sign": {"agree": 10, "disagree": 0}, "on_each_pair's_order": {"agree": 38, "disagree": 1, "too_close_to_tell": 6}, "mean_difference": 0.143, "mean_absolute_difference_as_percent_of_the_mean_size": 12.4, "mean_absolute_difference_in_changes_between_members_as_percent_of_their_mean_size": 31.0}, "optB88-vdW against r²SCAN+rVV10": {"on_each_member's_sign": {"agree": 10, "disagree": 0}, "on_each_pair's_order": {"agree": 40, "disagree": 2, "too_close_to_tell": 3}, "mean_difference": 0.032, "mean_absolute_difference_as_percent_of_the_mean_size": 9.6, "mean_absolute_difference_in_changes_between_members_as_percent_of_their_mean_size": 41.7}, "HSE06-D3(BJ) against r²SCAN+rVV10": {"on_each_member's_sign": {"agree": 5, "disagree": 0}, "on_each_pair's_order": {"agree": 10, "disagree": 0}, "mean_difference": -0.01, "mean_absolute_difference_as_percent_of_the_mean_size": 3.4, "mean_absolute_difference_in_changes_between_members_as_percent_of_their_mean_size": 12.7}, "ωB97M-V against r²SCAN+rVV10": {"on_each_member's_sign": {"agree": 5, "disagree": 0}, "on_each_pair's_order": {"agree": 10, "disagree": 0}, "mean_difference": -0.018, "mean_absolute_difference_as_percent_of_the_mean_size": 7.0, "mean_absolute_difference_in_changes_between_members_as_percent_of_their_mean_size": 23.1}}}, {"quantity": "the energy of the fastest reaction's top, from the reactants, in eV", "methods_and_checks": ["Plane-wave PAW DFT on slabs in the DFT code. Learned potentials proposed the structures, r²SCAN+rVV10 converged them, and any other method is a single point on those. Energies have no zero-point terms. The fastest of the searched reactions is taken for each member, by transition-state theory at 250 °C and 10 Pa, so its sort can change along the series. No rate can exceed the gas's collisions with a site. A star marks what is bound to the surface, and an amorphous face is one small patch, whose sites may not be typical. A product can fall back until its by-product leaves, or until a further step uses it up, which is assumed to take a second. An H atom that splits off an arriving molecule on a metal is assumed not to return. This method's transition states missed our check against measurements: r²SCAN+rVV10 put 18 of 19, mostly of small molecules on silicon and metals, lower against the gas than experiments do, and was off by 0.38 eV on average (76% of their mean size, or 3.7 decades in a rate at 250 °C), and rev-vdW-DF2 by 0.30 eV (59%). A second check judged r²SCAN+rVV10's mean errors by pass marks that we fixed beforehand. Its measurements are mostly of small molecules, and its desorptions mostly of weakly bound ones, near 200 K. The 55 free-energy barriers to desorption from metals were 22% off, mostly too high, which passes, but is no better than guessing one value for all (rev-vdW-DF2 was 30% off, mostly too low, and misses). Without Au and Ag r²SCAN+rVV10's error is 32%, which would miss. The 31 on bare oxides and graphite were 18% off, which passes (rev-vdW-DF2 was 29% off, and misses). The 20 prefactors of desorption were 1.5 decades off, mostly too high, which only just passes, but is no better than guessing one value for all. The 16 free-energy barriers to a first reaction on metals were 26% off, mostly too low, which misses (rev-vdW-DF2 was 26% off, mostly too low, and misses). The 14 free-energy barriers to a layer's decomposition on metals were 51% off, mostly too high, which misses, and is no better than guessing one value for all (rev-vdW-DF2 was 50% off, and misses). The worst was four times too high, in a perfect layer that left its fragments no free site, and 3 more layers gave no value. The 10 chances that a precursor reacts at a collision were 4.2 decades off, too high in 8, which misses, and is no better than guessing one value for all (rev-vdW-DF2 was 4.0 decades off, too high in 8, and misses). About half of those references are our estimates from the dose that saturates a face, whereas the calculation is for its best site. The 12 chances that H₂ or CH₄ reacts at a collision with a metal were 1.6 decades off, too high in 12, which passes (rev-vdW-DF2 was 1.0 decades off, too high in 10, and passes). The 43 full layers' densities were 27% off, which misses. On metals the outcome was right for 42 of 43 molecules that react on heating, and 18 of 27 that leave whole, which misses. Another 5 of its slowest cases hadn't ended. No rate was checked for a precursor of Mo, Ru or Hf, on a native oxide, or for any precursor on a layer. These are calculated steps on ideal slabs, and no forecast of whether or where a film grows, even where the methods agree. A rule that we built on such steps called 22 of 50 published cases of selective deposition rightly (44%), where always saying “no selectivity” gets 25."], "members": [{"member": "amorphous Si₃N₄ with 4.3 NH₂ and 4.3 NH per nm²", "note": "NMe₃ → C₃H₉N*, with new covalent bonds, with further changes of bonds. Bonds other than its own changed too, and the energies include that.", "r²SCAN+rVV10": 0.66, "rev-vdW-DF2": 0.73, "optB88-vdW": 0.59, "HSE06-D3(BJ)": 0.71, "ωB97M-V": 0.64}, {"member": "bare Cu(111)", "note": "NMe₃ → C₃H₈N* + H*, by C–H scission.", "r²SCAN+rVV10": 0.15, "rev-vdW-DF2": 0.31, "optB88-vdW": 0.29}, {"member": "bare Mo(110)", "note": "NMe₃ → C₃H₈N* + H*, by C–H scission.", "r²SCAN+rVV10": -0.73, "rev-vdW-DF2": -0.59, "optB88-vdW": -0.56}, {"member": "bare Ru(0001)", "note": "NMe₃ → C₃H₈N* + H*, by C–H scission.", "r²SCAN+rVV10": -0.87, "rev-vdW-DF2": -0.64, "optB88-vdW": -0.57}, {"member": "bare TiN(100)", "note": "NMe₃ → C₃H₈N* + H*, by C–H scission, on the face's metal atoms. Another reaction is quicker, but mostly turns back (NMe₃ → C₃H₈N* + H*, by C–H scission, with the H going to the face's N).", "r²SCAN+rVV10": 0.78, "rev-vdW-DF2": 0.92, "optB88-vdW": 0.81}, {"member": "bare W(110)", "note": "NMe₃ → C₃H₈N* + H*, by C–H scission.", "r²SCAN+rVV10": -0.86, "rev-vdW-DF2": -0.66, "optB88-vdW": -0.6}], "agreement": {"margin": 0.03, "all methods": {"on_each_member's_sign": {"agree": 6, "disagree": 0}, "on_each_pair's_order": {"agree": 13, "disagree": 0, "too_close_to_tell": 2}}, "rev-vdW-DF2 against r²SCAN+rVV10": {"on_each_member's_sign": {"agree": 6, "disagree": 0}, "on_each_pair's_order": {"agree": 14, "disagree": 0, "too_close_to_tell": 1}, "mean_difference": 0.157, "mean_absolute_difference_as_percent_of_the_mean_size": 23.2, "mean_absolute_difference_in_changes_between_members_as_percent_of_their_mean_size": 7.3}, "optB88-vdW against r²SCAN+rVV10": {"on_each_member's_sign": {"agree": 6, "disagree": 0}, "on_each_pair's_order": {"agree": 13, "disagree": 0, "too_close_to_tell": 2}, "mean_difference": 0.138, "mean_absolute_difference_as_percent_of_the_mean_size": 24.0, "mean_absolute_difference_in_changes_between_members_as_percent_of_their_mean_size": 18.8}}}, {"quantity": "the fastest reaction's barrier from the bound molecule, in eV", "methods_and_checks": ["Plane-wave PAW DFT on slabs in the DFT code. Learned potentials proposed the structures, r²SCAN+rVV10 converged them, and any other method is a single point on those. Energies have no zero-point terms. The fastest of the searched reactions is taken for each member, by transition-state theory at 250 °C and 10 Pa, so its sort can change along the series. No rate can exceed the gas's collisions with a site. A star marks what is bound to the surface, and an amorphous face is one small patch, whose sites may not be typical. A product can fall back until its by-product leaves, or until a further step uses it up, which is assumed to take a second. An H atom that splits off an arriving molecule on a metal is assumed not to return. This method's transition states missed our check against measurements: r²SCAN+rVV10 put 18 of 19, mostly of small molecules on silicon and metals, lower against the gas than experiments do, and was off by 0.38 eV on average (76% of their mean size, or 3.7 decades in a rate at 250 °C), and rev-vdW-DF2 by 0.30 eV (59%). A second check judged r²SCAN+rVV10's mean errors by pass marks that we fixed beforehand. Its measurements are mostly of small molecules, and its desorptions mostly of weakly bound ones, near 200 K. The 55 free-energy barriers to desorption from metals were 22% off, mostly too high, which passes, but is no better than guessing one value for all (rev-vdW-DF2 was 30% off, mostly too low, and misses). Without Au and Ag r²SCAN+rVV10's error is 32%, which would miss. The 31 on bare oxides and graphite were 18% off, which passes (rev-vdW-DF2 was 29% off, and misses). The 20 prefactors of desorption were 1.5 decades off, mostly too high, which only just passes, but is no better than guessing one value for all. The 16 free-energy barriers to a first reaction on metals were 26% off, mostly too low, which misses (rev-vdW-DF2 was 26% off, mostly too low, and misses). The 14 free-energy barriers to a layer's decomposition on metals were 51% off, mostly too high, which misses, and is no better than guessing one value for all (rev-vdW-DF2 was 50% off, and misses). The worst was four times too high, in a perfect layer that left its fragments no free site, and 3 more layers gave no value. The 10 chances that a precursor reacts at a collision were 4.2 decades off, too high in 8, which misses, and is no better than guessing one value for all (rev-vdW-DF2 was 4.0 decades off, too high in 8, and misses). About half of those references are our estimates from the dose that saturates a face, whereas the calculation is for its best site. The 12 chances that H₂ or CH₄ reacts at a collision with a metal were 1.6 decades off, too high in 12, which passes (rev-vdW-DF2 was 1.0 decades off, too high in 10, and passes). The 43 full layers' densities were 27% off, which misses. On metals the outcome was right for 42 of 43 molecules that react on heating, and 18 of 27 that leave whole, which misses. Another 5 of its slowest cases hadn't ended. No rate was checked for a precursor of Mo, Ru or Hf, on a native oxide, or for any precursor on a layer. These are calculated steps on ideal slabs, and no forecast of whether or where a film grows, even where the methods agree. A rule that we built on such steps called 22 of 50 published cases of selective deposition rightly (44%), where always saying “no selectivity” gets 25."], "members": [{"member": "amorphous Si₃N₄ with 4.3 NH₂ and 4.3 NH per nm²", "note": "NMe₃ → C₃H₉N*, with new covalent bonds, with further changes of bonds. Bonds other than its own changed too, and the energies include that.", "r²SCAN+rVV10": 1.23, "rev-vdW-DF2": 1.25, "optB88-vdW": 1.24, "HSE06-D3(BJ)": 1.33, "ωB97M-V": 1.24}, {"member": "bare Cu(111)", "note": "NMe₃ → C₃H₈N* + H*, by C–H scission.", "r²SCAN+rVV10": 1.19, "rev-vdW-DF2": 1.11, "optB88-vdW": 1.18}, {"member": "bare Mo(110)", "note": "NMe₃ → C₃H₈N* + H*, by C–H scission.", "r²SCAN+rVV10": 0.62, "rev-vdW-DF2": 0.58, "optB88-vdW": 0.67}, {"member": "bare Ru(0001)", "note": "NMe₃ → C₃H₈N* + H*, by C–H scission.", "r²SCAN+rVV10": 0.67, "rev-vdW-DF2": 0.64, "optB88-vdW": 0.76}, {"member": "bare TiN(100)", "note": "NMe₃ → C₃H₈N* + H*, by C–H scission, on the face's metal atoms. Another reaction is quicker, but mostly turns back (NMe₃ → C₃H₈N* + H*, by C–H scission, with the H going to the face's N).", "r²SCAN+rVV10": 1.9, "rev-vdW-DF2": 1.89, "optB88-vdW": 1.9}, {"member": "bare W(110)", "note": "NMe₃ → C₃H₈N* + H*, by C–H scission.", "r²SCAN+rVV10": 0.56, "rev-vdW-DF2": 0.57, "optB88-vdW": 0.66}], "agreement": {"margin": 0.03, "all methods": {"on_each_member's_sign": {"agree": 6, "disagree": 0}, "on_each_pair's_order": {"agree": 14, "disagree": 0, "too_close_to_tell": 1}}, "rev-vdW-DF2 against r²SCAN+rVV10": {"on_each_member's_sign": {"agree": 6, "disagree": 0}, "on_each_pair's_order": {"agree": 14, "disagree": 0, "too_close_to_tell": 1}, "mean_difference": -0.0217, "mean_absolute_difference_as_percent_of_the_mean_size": 3.1, "mean_absolute_difference_in_changes_between_members_as_percent_of_their_mean_size": 7.4}, "optB88-vdW against r²SCAN+rVV10": {"on_each_member's_sign": {"agree": 6, "disagree": 0}, "on_each_pair's_order": {"agree": 14, "disagree": 0, "too_close_to_tell": 1}, "mean_difference": 0.04, "mean_absolute_difference_as_percent_of_the_mean_size": 4.2, "mean_absolute_difference_in_changes_between_members_as_percent_of_their_mean_size": 9.5}}}, {"quantity": "the fastest reaction's effective free-energy barrier G at 250 °C and 10 Pa, in eV, such that its rate for a site is (kT/h) exp(−G/kT)", "methods_and_checks": ["Plane-wave PAW DFT on slabs in the DFT code. Learned potentials proposed the structures, r²SCAN+rVV10 converged them, and any other method is a single point on those. Energies have no zero-point terms. The fastest of the searched reactions is taken for each member, by transition-state theory at 250 °C and 10 Pa, so its sort can change along the series. No rate can exceed the gas's collisions with a site. A star marks what is bound to the surface, and an amorphous face is one small patch, whose sites may not be typical. A product can fall back until its by-product leaves, or until a further step uses it up, which is assumed to take a second. An H atom that splits off an arriving molecule on a metal is assumed not to return. This method's transition states missed our check against measurements: r²SCAN+rVV10 put 18 of 19, mostly of small molecules on silicon and metals, lower against the gas than experiments do, and was off by 0.38 eV on average (76% of their mean size, or 3.7 decades in a rate at 250 °C), and rev-vdW-DF2 by 0.30 eV (59%). A second check judged r²SCAN+rVV10's mean errors by pass marks that we fixed beforehand. Its measurements are mostly of small molecules, and its desorptions mostly of weakly bound ones, near 200 K. The 55 free-energy barriers to desorption from metals were 22% off, mostly too high, which passes, but is no better than guessing one value for all (rev-vdW-DF2 was 30% off, mostly too low, and misses). Without Au and Ag r²SCAN+rVV10's error is 32%, which would miss. The 31 on bare oxides and graphite were 18% off, which passes (rev-vdW-DF2 was 29% off, and misses). The 20 prefactors of desorption were 1.5 decades off, mostly too high, which only just passes, but is no better than guessing one value for all. The 16 free-energy barriers to a first reaction on metals were 26% off, mostly too low, which misses (rev-vdW-DF2 was 26% off, mostly too low, and misses). The 14 free-energy barriers to a layer's decomposition on metals were 51% off, mostly too high, which misses, and is no better than guessing one value for all (rev-vdW-DF2 was 50% off, and misses). The worst was four times too high, in a perfect layer that left its fragments no free site, and 3 more layers gave no value. The 10 chances that a precursor reacts at a collision were 4.2 decades off, too high in 8, which misses, and is no better than guessing one value for all (rev-vdW-DF2 was 4.0 decades off, too high in 8, and misses). About half of those references are our estimates from the dose that saturates a face, whereas the calculation is for its best site. The 12 chances that H₂ or CH₄ reacts at a collision with a metal were 1.6 decades off, too high in 12, which passes (rev-vdW-DF2 was 1.0 decades off, too high in 10, and passes). The 43 full layers' densities were 27% off, which misses. On metals the outcome was right for 42 of 43 molecules that react on heating, and 18 of 27 that leave whole, which misses. Another 5 of its slowest cases hadn't ended. No rate was checked for a precursor of Mo, Ru or Hf, on a native oxide, or for any precursor on a layer. These are calculated steps on ideal slabs, and no forecast of whether or where a film grows, even where the methods agree. A rule that we built on such steps called 22 of 50 published cases of selective deposition rightly (44%), where always saying “no selectivity” gets 25."], "members": [{"member": "amorphous Si₃N₄ with 4.3 NH₂ and 4.3 NH per nm²", "note": "NMe₃ → C₃H₉N*, with new covalent bonds, with further changes of bonds. Bonds other than its own changed too, and the energies include that. No value is given, since a reaction is crossed far faster than any lasts, so that the rate would rest on what happens next."}, {"member": "bare Cu(111)", "note": "NMe₃ → C₃H₈N* + H*, by C–H scission. In r²SCAN+rVV10 that rate is 10^0.4 s⁻¹. By r²SCAN+rVV10 at 250 °C its H could return within a second, so its rate holds only if that H is carried off.", "r²SCAN+rVV10": 1.31, "rev-vdW-DF2": 1.47, "optB88-vdW": 1.45}, {"member": "bare Mo(110)", "note": "NMe₃ → C₃H₈N* + H*, by C–H scission. In r²SCAN+rVV10 that rate is 10^4.5 s⁻¹.", "r²SCAN+rVV10": 0.89, "rev-vdW-DF2": 0.89, "optB88-vdW": 0.89}, {"member": "bare Ru(0001)", "note": "NMe₃ → C₃H₈N* + H*, by C–H scission. In r²SCAN+rVV10 that rate is 10^4.5 s⁻¹.", "r²SCAN+rVV10": 0.89, "rev-vdW-DF2": 0.89, "optB88-vdW": 0.89}, {"member": "bare TiN(100)", "note": "NMe₃ → C₃H₈N* + H*, by C–H scission, on the face's metal atoms. Another reaction is quicker, but mostly turns back (NMe₃ → C₃H₈N* + H*, by C–H scission, with the H going to the face's N). No value is given, since a reaction is crossed far faster than any lasts, so that the rate would rest on what happens next."}, {"member": "bare W(110)", "note": "NMe₃ → C₃H₈N* + H*, by C–H scission. In r²SCAN+rVV10 that rate is 10^4.5 s⁻¹.", "r²SCAN+rVV10": 0.89, "rev-vdW-DF2": 0.89, "optB88-vdW": 0.89}], "agreement": {"margin": 0.05, "all methods": {"on_each_member's_sign": {"agree": 4, "disagree": 0}, "on_each_pair's_order": {"agree": 3, "disagree": 0, "too_close_to_tell": 3}}, "rev-vdW-DF2 against r²SCAN+rVV10": {"on_each_member's_sign": {"agree": 4, "disagree": 0}, "on_each_pair's_order": {"agree": 3, "disagree": 0, "too_close_to_tell": 3}, "mean_difference": 0.04, "mean_absolute_difference_as_percent_of_the_mean_size": 4.0, "mean_absolute_difference_in_changes_between_members_as_percent_of_their_mean_size": 38.1}, "optB88-vdW against r²SCAN+rVV10": {"on_each_member's_sign": {"agree": 4, "disagree": 0}, "on_each_pair's_order": {"agree": 3, "disagree": 0, "too_close_to_tell": 3}, "mean_difference": 0.035, "mean_absolute_difference_as_percent_of_the_mean_size": 3.5, "mean_absolute_difference_in_changes_between_members_as_percent_of_their_mean_size": 33.3}}}]}